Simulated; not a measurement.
{"formula": "CuZn2AlSe4", "space_group": "I-42m", "property": "Raman spectrum", "method": {"name": "harmonic modes at Γ, from force constants, Born charges and Raman tensors by perturbation theory in r²SCAN, with Placzek's formula for a powder's areas at 532 nm and 300 K, off resonance", "program": "The DFT code, with our own scripts for the modes, their symmetries and their areas", "known_error": "In our tests on 40 insulators, half of 110 measured Raman lines were met within 1.4%, and nine in ten within 7%; the line of largest area was the one that is measured strongest in 8 of 10 crystals (whose spectra we took from memory), and no efficiency was set against a measured one."}, "notes": ["Strongest means of largest area. Widths aren't calculated, and a narrow line may stand taller.", "Only a few kinds of bond are examined in naming a mode's motion, so it may also stretch others.", "The remaining notes are on the crystal's structure and ground state.", "r²SCAN puts Cu's and Ag's filled d levels too high, so such a compound's gap is typically 0.6 to 1.1 eV too narrow, and can close."], "caution": "Some of these results are doubtful; see the notes after them.", "structure": {"cell": {"a": 5.633, "c": 11.182}, "sites": [["Cu", "2a", 0, 0, 0], ["Zn", "4d", 0, 0.5, 0.25], ["Al", "2b", 0, 0, 0.5], ["Se", "8i", 0.2485, 0.2485, 0.3781]], "relaxed_in": "r²SCAN", "starting_structure": "a calculated one, made by putting other elements into a structure from the Materials Project or the Crystallography Open Database and relaxing it with the learned potential PET-OMat"}, "values": {"lines_allowed_by_symmetry": 14, "strongest_line_cm-1": 181, "strongest_line_percent_of_area": 55, "strongest_line_efficiency_1e-9_per_cm_per_sr": 1000, "total_efficiency_1e-9_per_cm_per_sr": 1800, "lines": [{"frequency_cm-1": 68, "symmetry": "E", "area_percent_of_strongest": 3, "kinetic_energy_and_motion": "Se 37%, Cu 35%, Zn 27%"}, {"frequency_cm-1": 83, "symmetry": "B1", "area_percent_of_strongest": 2, "kinetic_energy_and_motion": "Zn 70%, Se 30%"}, {"frequency_cm-1": 94, "symmetry": "B2", "area_percent_of_strongest": "<1", "kinetic_energy_and_motion": "Cu 57%, Se 31%"}, {"frequency_cm-1": 105, "symmetry": "E", "area_percent_of_strongest": "<1", "kinetic_energy_and_motion": "Se 48%, Zn 41%"}, {"frequency_cm-1": 161, "symmetry": "E", "area_percent_of_strongest": 31, "kinetic_energy_and_motion": "Cu 47%, Se 26%, Zn 25%; stretches Cu–Se"}, {"frequency_cm-1": 181, "symmetry": "A1", "area_percent_of_strongest": 100, "kinetic_energy_and_motion": "Se 100%"}, {"frequency_cm-1": 185, "symmetry": "B2", "area_percent_of_strongest": 23, "kinetic_energy_and_motion": "Se 63%, Cu 30%; stretches Cu–Se"}, {"frequency_cm-1": 204, "symmetry": "B2", "area_percent_of_strongest": "<1", "kinetic_energy_and_motion": "Zn 68%, Se 31%"}, {"frequency_cm-1": 206, "symmetry": "E", "area_percent_of_strongest": 9, "kinetic_energy_and_motion": "Se 55%, Zn 41%"}, {"frequency_cm-1": 206, "symmetry": "A1", "area_percent_of_strongest": 13, "kinetic_energy_and_motion": "Se 100%"}, {"frequency_cm-1": 209, "symmetry": "E", "area_percent_of_strongest": "<1", "kinetic_energy_and_motion": "Se 58%, Zn 42%"}, {"frequency_cm-1": 226, "symmetry": "B1", "area_percent_of_strongest": "<1", "kinetic_energy_and_motion": "Se 70%, Zn 30%"}, {"frequency_cm-1": 350, "symmetry": "B2", "area_percent_of_strongest": "<1", "kinetic_energy_and_motion": "Al 82%, Se 17%; stretches Al–Se"}, {"frequency_cm-1": 350, "symmetry": "E", "area_percent_of_strongest": "<1", "kinetic_energy_and_motion": "Al 82%, Se 17%; stretches Al–Se"}], "optical_modes_by_where_symmetry_allows_them": {"Raman": "2A1 + 2B1", "Raman and infrared": "4B2 + 6E", "neither Raman nor infrared": "A2"}, "mean_electronic_permittivity": 6.71}, "ground_state": {"method": "r²SCAN", "program": "dft", "energy_above_hull_meV_per_atom": 0, "magnetic_order": "none"}, "notes_on_the_results": {"notes": ["In the vibration at 181 cm⁻¹, with the largest move of an atom taken as 0.1 Å, the first-order changes of length include +0.04 Å for Al–Se (2.40 Å long), −0.10 Å for Cu–Se (2.42 Å long) and +0.03 Å for Zn–Se (2.45 Å long).", "With a least direct gap of only 1.47 eV in r²SCAN, the Raman strengths are rough, and in our test a gap of 1.2 eV gave ZnO the wrong strongest line. They grow fast as a gap narrows, so any error in the gap shows in them, and a laser of 2.33 eV that is near the real gap, or above it, gives other strengths, by resonance.", "Polar modes are given at their transverse frequencies, with only the Raman area that is scattered within about 15 cm⁻¹ of those. Their longitudinal and oblique waves scatter at other frequencies, up to 370 cm⁻¹, and are left out of the lines, the total and the shares.", "A separate calculation of its harmonic spectrum, by frozen waves, found no imaginary mode at its own wavevectors."]}, "run_times": {"this_property": ["r²SCAN DFPT Γ-point phonons, permittivity and Born charges with their ground state (8 atoms, 147 k-points, further k-points of its own for the field's response): 46 s on 16 vCPUs (AMD EPYC).", "r²SCAN DFPT Raman tensors and χ⁽²⁾ with their ground state (8 atoms, 4×4×4 k-mesh, 9×9×9 k-mesh for the density and further k-points of its own for the field's response): 3.0 min on 16 vCPUs (AMD EPYC).", "Together these used 61 vCPU-minutes."]}}